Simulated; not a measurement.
{"formula": "Sr2Pt4Ge3As", "space_group": "P-4m2", "property": "Bader charges", "method": {"name": "r²SCAN, with Bader's analysis of the density", "program": "our DFT code", "known_error": "In our tests on over 100 crystals, our DFT code's and VASP's mean charges of an element differed by 0.01 e in the median, and by about 0.3 e at most, in perchlorates, where our DFT code's match a calculation with all the electrons."}, "notes": ["Sites are numbered by element in the order of the structure's list, and are given only where an element's atoms differ by 0.05 e or more.", "A Bader charge is not an oxidation state: in a salt it's usually smaller, and in an alloy it also counts how the atoms share the space.", "Our own script averages the atoms' charges, and gives any maximum of the density on a bond between two like atoms of a non-metal or metalloid to those atoms.", "Electrons between the atoms, as in an electride, count as an atom's unless the density has a maximum there.", "The values leave out spin–orbit coupling."], "values": {"mean_charges_e": {"Sr": 1.44, "Pt": -0.95, "Ge": 0.33, "As": -0.06}, "charges_of_unlike_sites_e": {"Pt1": -0.88, "Pt2": -0.87, "Pt3": -1.02}, "mean_basin_volumes_Å3": {"Sr": 17.6, "Pt": 23.8, "Ge": 16.5, "As": 18.4}}, "structure": {"cell": {"a": 4.473, "c": 9.907}, "sites": [["Sr", "2g", 0, 0.5, 0.2546], ["Pt", "1a", 0, 0, 0], ["Pt", "1b", 0.5, 0.5, 0], ["Pt", "2g", 0, 0.5, 0.6225], ["Ge", "1c", 0.5, 0.5, 0.5], ["Ge", "2g", 0, 0.5, 0.8773], ["As", "1d", 0, 0, 0.5]], "relaxed_in": "r²SCAN", "starting_structure": "a calculated one from the Alexandria database"}, "ground_state": {"method": "r²SCAN", "program": "our DFT code", "energy_above_hull_meV_per_atom": 26, "magnetic_order": "none"}, "run_times": {"this_property": ["Our DFT code, r²SCAN single point with Bader charges (10 atoms, 432 k-points): 42 s on 4 vCPUs (AMD EPYC)."]}}